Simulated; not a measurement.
{"formula": "PuZn2", "space_group": "Fd-3m", "property": "electric field gradients and quadrupole couplings", "method": {"name": "r²SCAN", "program": "dft", "known_error": "In our tests on 74 crystals, none a known magnet or with a U, 83 quadrupole couplings lay typically 10% from the measured ones, but small ones can be far off, and in four salts with nearly degenerate d orbitals Fe's Mössbauer splittings were mostly 1.6 to 3 times too large."}, "notes": ["The gradients are for atoms at rest. Vzz is the tensor's principal value of largest size. A coupling is the size of eQVzz/h, for the isotope's tabulated quadrupole moment Q (Stone, IAEA, INDC(NDS)-0833, 2021).", "Spin–orbit coupling is left out, which can move the gradients at and beside Pu. In our tests it moved some heavy elements' by next to nothing, and Bi's in Bi₂Se₃ by over half.", "The remaining notes are on the crystal's structure and ground state.", "A real form can lie above another if it is made at high pressure or temperature. DFT can also misrank two forms, as r²SCAN puts rutile above anatase, and hcp Co above bcc.", "A partly filled 5f shell has several states in r²SCAN, and a calculation can end in one that is up to 0.1 eV per atom above the lowest, with another gap and another ranking of the magnetic orders. In our tests, r²SCAN's volumes for metals with moments on plutonium ran from 6% too small to 10% too large.", "The ground state's moments on plutonium are the spins alone, without the orbital moments that spin–orbit coupling brings. The real moments on plutonium, and their order, may be quite different, and in many such metals they vanish.", "DFT can miss strong correlation in the 5f bands of plutonium, so the real states at the Fermi level may be quite different.", "r²SCAN can give a metal moments that are too large, or that the real one lacks, and can choose the wrong order."], "caution": "The crystal's structure or ground state is in some doubt; see the notes after the results.", "values": {"sites": {"Pu": {"Vzz_1e21_V_per_m2": null}, "Zn": {"Vzz_1e21_V_per_m2": 2.89, "asymmetry": 0.23, "Vzz_axis": "along ⟨111⟩", "isotope": "67Zn", "quadrupole_coupling_size_MHz": 8.53, "highest_NQR_line_MHz": 2.53}}}, "structure": {"origin_choice": 2, "cell": {"a": 7.669}, "sites": [["Pu", "8a", 0.125, 0.125, 0.125], ["Zn", "16d", 0.5, 0.5, 0.5]], "relaxed_in": "r²SCAN", "starting_structure": "a measured one from the Crystallography Open Database"}, "ground_state": {"method": "r²SCAN", "program": "dft", "energy_above_hull_meV_per_atom": 41, "magnetic_order": "antiferromagnetic"}, "notes_on_the_results": {"notes": ["In 10²¹ V/m², Vzz comes out as −2.27 (asymmetry 0.00) at Pu. That isn't given as a value, since the f shell may be partly filled, and this calculation can't be relied on for which of its orbitals are filled.", "The gradients are those of the magnetic state, whose order, uneven filling of the orbitals or slight distortion can give a site a gradient or an asymmetry that the structure's symmetry forbids. Where it makes a site's atoms differ, the largest is given. Vzz runs from +2.77 to +2.89 at Zn. An NQR line leaves out the hyperfine field of that order, which would split it.", "The remaining notes are on the crystal's structure and ground state.", "The crystal lies 41 meV per atom above another structure of this formula, one built by analogy with a form of SmZn₂, in space group P6/mmm.", "In its magnetic order, a distortion strains the crystal by up to 1.2% and shifts atoms by up to 0.04 Å, which is averaged out in the structure that is given.", "Spin–orbit coupling takes the ground state's density of states at the Fermi level from 0.71 to 0.93 per eV per atom. So large a change may come from a sharp peak, and is then unreliable."]}, "run_times": {"this_property": ["r²SCAN single point with electric field gradients, 2 runs (12 atoms, spin-polarised): 16 s (500 k-points) and 21 s (864 k-points) on 16 vCPUs (AMD EPYC)."]}}